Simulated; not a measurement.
{"formula": "Ca2ZnO3", "space_group": "Immm", "property": "lattice thermal conductivity", "of": {"temperature_K": 300}, "method": {"name": "harmonic phonons by finite displacements in r²SCAN", "program": "Our DFT code for the forces and phonopy 4.13 for the interpolation, with our own scripts for the force constants and sums", "known_error": "In our tests of r²SCAN, 11 of 136 crystals with a measured structure had an imaginary mode, and in 7 crystals whose lowest mode was at 20i to 73i cm⁻¹, VASP's lay within 9 cm⁻¹ of it."}, "notes": ["The remaining notes are on the crystal's structure and ground state.", "The gap in r²SCAN is typically 20 to 30% too narrow, by our tests."], "caution": "Some of these results are doubtful; see the notes after them.", "values": {"conductivity_W_per_m_K": null}, "structure": {"cell": {"a": 3.251, "b": 4.703, "c": 9.702}, "sites": [["Ca", "4i", 0, 0, 0.3353], ["Zn", "2a", 0, 0, 0], ["O", "2d", 0.5, 0, 0.5], ["O", "4j", 0.5, 0, 0.1529]], "relaxed_in": "r²SCAN", "starting_structure": "a calculated one from the Alexandria database"}, "ground_state": {"method": "r²SCAN", "program": "our DFT code", "energy_above_hull_meV_per_atom": 90, "magnetic_order": "none"}, "notes_on_the_results": {"notes": ["No conductivity was calculated, since the Boltzmann equation needs every phonon to be real.", "There are imaginary modes at 8 of the 12 wavevectors that were calculated. The lowest calculated mode is 127i cm⁻¹ at Γ. It has 52% of its kinetic energy on O and 46% on Zn, and moves the atoms mostly along b. O moves furthest. So the crystal would distort at 0 K, unless zero-point motion prevents it. Heat can make such a structure stable, which harmonic phonons can't show.", "The remaining notes are on the crystal's structure and ground state.", "The crystal's relaxation began in space group C2/m with 6 atoms in the primitive cell, and ended within 0.03 Å of the higher symmetry of space group Immm."]}, "run_times": {"this_property": ["Our DFT code, r²SCAN single point, 32 runs: from 9 s (6 atoms, 256 k-points) to 21 s (12 atoms, 128 k-points) on 4 vCPUs (AMD EPYC), summing to 9.1 min.", "Our DFT code, r²SCAN single point, 32 runs (24 atoms, 64 k-points): 9 to 18 s each on 16 vCPUs (AMD EPYC), summing to 6.5 min.", "Our DFT code, r²SCAN DFPT permittivity and Born charges with their ground state (6 atoms, 128 k-points, further k-points of its own for the field's response): 17 s on 4 vCPUs (AMD EPYC).", "phonopy, phonon spectrum and thermal properties from given force constants (6 atoms): 4 s on 4 vCPUs (AMD EPYC).", "phonopy, phonon density of states from given force constants (6 atoms): 3 s on 4 vCPUs (AMD EPYC).", "Together these used 2.4 vCPU-hours."]}}